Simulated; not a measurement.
{"material": "I4/mmm KrF₂(101) on R-3m Ba₃As₂O₈(01-12)", "family": "junctions of semiconductors and insulators", "design": {"substrate": "Ba3As2O8", "film": "KrF2", "fit": 1}, "method": "One abrupt interface between two stoichiometric slabs in vacuum, at 0 K, with the film strained to the substrate. Indices are on the axes of each space group's standard setting. Each crystal was relaxed beforehand in r²SCAN+rVV10 in VASP. The learned potential PET-MAD ranked its faces and endings, and with D3 chose the arrangement, and but for magnetic metals and some other magnets set the film's thinning and inner displacements and each slab's far face, which DFT holds as they are. r²SCAN+rVV10 in our DFT code (PAW, 480 eV, dipole correction) relaxed up to 6 Å on each side of the interface, and the same atoms of each slab alone, for up to three pairs of endings. The values are those of the pair with the highest work of separation less the cost of its two cuts, which is the potential's less what the bare slabs gain in DFT. Band edges are those of the unstrained bulk crystals in HSE06, plus any spin–orbit shift from r²SCAN in VASP, lined up by the atoms' potentials in each slab's middle, and followed to the interface along any field there.", "check_against_measurements": {"summary": "The valence offsets were compared with published measurements on 103 pairs, whatever face was measured, and the conduction offsets on 40, many of them derived from measured gaps. They were 0.91 and 0.93 eV off (root mean square). Half of the valence offsets were within 0.38 eV, but 19 missed by over 1 eV, and the worst by 3.9 eV. Sorted afterwards, those with a face that is said to be made neutral by a partly filled plane, or with a warning of a field, did no better than predicting no change, and those with a gap of over 6 eV were about 1.2 eV off. The work and the dipole are unchecked. About a fifth of the library was added after this comparison: most of its magnets, ordered alloys and semimetals, every crystal of over 24 atoms, and those with Pr, Nd or a noble gas.", "properties": {"valence offset": {"bar": "missed, with a mean error in a change of 0.92 eV, against a bar of 0.35 and 1.76 for predicting no change", "least_change_taken_as_resolved": "0.95 eV"}, "conduction offset": {"bar": "missed, with a mean error in a change of 0.70 eV, against a bar of 0.35 and 1.42 for predicting no change", "least_change_taken_as_resolved": "0.95 eV"}}}, "known_limit": "Our DFT code often warns that a k-mesh, which is shifted off Γ, lacks the crystal's symmetry. For 107 bulk crystals with that warning, the HSE06 gaps were within 0.1 eV of VASP's. Its effect on the slabs is untested.", "warnings": ["Nothing tests how far the two crystals would react in time, or whether this interface could be grown. Other faces, endings or oxygen contents can give very different values."], "caution": "Some of these results are doubtful; see the notes after them.", "substrate": {"formula": "Ba3As2O8", "space_group": "R-3m", "lattice_lengths_A": [5.752, 5.752, 21.204], "face": "(01-12)", "cells_in_the_ending": 1, "outer_planes_before_relaxing": "BaO, O at 0.5 Å, As at 1.2 Å, BaO₄ at 2.0 Å", "on_the_relaxed_bare_face": "each element's outermost atom lies at a depth of 0.0 Å for O, 0.5 Å for Ba and 1.2 Å for As", "hse06_gap_eV": 6.27, "r2scan_rvv10_gap_without_spin_orbit_coupling_eV": 5.1, "spin_orbit_coupling_included": true, "bare_ionisation_energy_eV": 6.98, "bare_electron_affinity_eV": 0.71}, "film": {"formula": "KrF2", "space_group": "I4/mmm", "lattice_lengths_A": [4.014, 4.014, 6.481], "face": "(101)", "cells_in_the_ending": 1, "outer_planes_before_relaxing": "F, Kr at 1.0 Å, F at 2.0 Å", "on_the_relaxed_bare_face": "each element's outermost atom lies at a depth of 0.0 Å for F and 1.1 Å for Kr", "note": "The lattice lengths are the unstrained crystal's, and the bare levels the strained film's.", "hse06_gap_eV": 4.64, "r2scan_rvv10_gap_without_spin_orbit_coupling_eV": 3.28, "spin_orbit_coupling_included": true, "bare_ionisation_energy_eV": 10.02, "bare_electron_affinity_eV": 5.38}, "fit": "6 cells of KrF₂(101) on 2 of Ba₃As₂O₈(01-12), with [10-1] along [01-1-1], in 89.8 Å² and 212 atoms; the film is strained by +2.4% and −4.5% in the plane and +1.6% along its normal", "values": {"valence_offset_eV": -1.45, "conduction_offset_eV": -3.07, "work_of_separation_J_per_m2": 0.43, "shortest_distance_across_A": 2.41, "interface_dipole_eV": 1.6, "alignment": "staggered (type II), with the lower conduction edge in KrF₂ and the higher valence edge in Ba₃As₂O₈"}, "standard_errors": {"valence_offset_eV": 0.06, "conduction_offset_eV": 0.06, "interface_dipole_eV": 0.06}, "definitions": {"valence_offset_eV": "The film's valence edge less the substrate's.", "conduction_offset_eV": "The film's conduction edge less the substrate's.", "work_of_separation_J_per_m2": "The energy to part the interface into two relaxed slabs, with the film still strained.", "shortest_distance_across_A": "The shortest distance between an atom of the substrate and one of the film.", "interface_dipole_eV": "How far joining raises the film's levels against the substrate's, from where a common vacuum level puts them.", "standard_errors": "Rough allowances for tied endings, a field in a slab, charge in r²SCAN's bands or a semimetal's gap on the k-mesh. They aren't statistical, and leave out the method's own error."}, "search": ["the learned potential PET-MAD, with D3's dispersion, relaxed 32 placings, and has a work of separation of 0.64 J/m² for this one", "Ba₃As₂O₈ ends, before relaxing and in one cell of its face, in BaO, O at 0.5 Å, As at 1.2 Å, BaO₄ at 2.0 Å", "KrF₂ ends, before relaxing and in one cell of its face, in F, Kr at 1.0 Å, F at 2.0 Å"], "other_endings": [], "bonding": "shortest distance across 2.41 Å (F–Ba, the film's atom first); contacts within 1.17 times their covalent radii and 0.7 Å of both atoms' shortest: F–Ba 8.9 per nm² at 2.41–2.98 Å", "structure": {"cell_A": [[0.0, 7.809, 0.0], [-11.504, 0.0, 0.0], [0.0, 0.0, 53.76]], "symbols": "O Ba O As O O Ba O O As O Ba O O Ba O As O O Ba O O As O Ba O O Ba O As O O Ba O O As O Ba O O Ba O As O O Ba O O As O Ba O O Ba O As O O Ba O O As O Ba O O Ba O As O O Ba O O As O Ba O O Ba O As O O Ba O O As O Ba O O Ba O As O O Ba O O As O Ba O F Kr F F Kr F F Kr F F Kr F F Kr F F Kr F F Kr F F Kr F F Kr F F Kr F F Kr F F Kr F F Kr F F Kr F F Kr F F Kr F F Kr F F Kr F F Kr F F Kr F F Kr F F Kr F F Kr F F Kr F F Kr F F Kr F F Kr F F Kr F F Kr F F Kr F F Kr F F Kr F F Kr F F Kr F F Kr F F Kr F", "substrate_atoms": 104, "positions_from_the_learned_potential_A": [[-5.76, 6.04, 6.81], [-2.88, 5.35, 7.33], [-5.76, 1.01, 7.59], [-5.76, 7.21, 8.03], [-4.3, 3.78, 8.89], [-1.45, 3.78, 8.89], [-2.87, 1.48, 9.05], [-1.41, 6.94, 9.01], [-4.35, 6.94, 9.0], [-5.75, 3.59, 9.76], [-11.5, 2.08, 10.53], [-2.87, 5.32, 10.87], [-5.75, 4.79, 10.98], [-2.88, 0.26, 11.42], [-5.75, 7.52, 11.56], [-2.88, 2.97, 11.91], [-2.88, 1.45, 12.64], [-1.49, 5.88, 13.34], [-4.26, 5.88, 13.34], [-5.75, 3.57, 13.47], [-4.26, 1.27, 13.61], [-1.49, 1.27, 13.61], [-2.88, 5.69, 14.31], [-2.88, 4.16, 15.03], [-5.75, 7.44, 15.33], [-2.88, 6.9, 15.52], [-5.75, 2.36, 15.94], [-2.88, 1.83, 16.13], [-5.75, 5.1, 16.42], [-5.75, 3.57, 17.14], [-4.36, 0.19, 17.85], [-1.39, 0.19, 17.85], [-2.88, 5.69, 17.98], [-1.39, 3.39, 18.12], [-4.36, 3.39, 18.12], [-5.75, 0.0, 18.82], [-0.01, 6.26, 19.48], [-2.89, 1.76, 19.94], [-5.73, 1.15, 20.06], [-2.88, 4.51, 20.45], [-5.74, 4.01, 20.66], [-2.76, 7.2, 20.9], [-2.88, 5.69, 21.69], [-1.53, 2.28, 22.35], [-4.29, 2.55, 22.48], [-5.7, 0.12, 22.64], [-4.34, 5.58, 22.53], [-1.45, 5.44, 22.58], [-2.9, 2.15, 23.4], [-3.14, 0.54, 23.8], [-11.39, 3.81, 24.29], [-2.64, 3.21, 24.69], [-0.0, 6.04, 6.81], [-8.63, 5.35, 7.33], [-0.01, 1.01, 7.59], [-0.0, 7.21, 8.03], [-10.06, 3.78, 8.89], [-7.2, 3.78, 8.89], [-8.63, 1.48, 9.05], [-7.16, 6.94, 9.01], [-10.1, 6.94, 9.0], [-0.0, 3.59, 9.76], [-5.75, 2.08, 10.53], [-8.63, 5.32, 10.87], [-0.0, 4.79, 10.98], [-8.63, 0.26, 11.42], [-11.5, 7.52, 11.56], [-8.63, 2.97, 11.91], [-8.63, 1.45, 12.64], [-7.24, 5.88, 13.34], [-10.02, 5.88, 13.34], [-11.5, 3.57, 13.47], [-10.02, 1.27, 13.61], [-7.24, 1.27, 13.61], [-8.63, 5.69, 14.31], [-8.63, 4.16, 15.03], [-11.5, 7.44, 15.33], [-8.63, 6.9, 15.52], [-11.5, 2.36, 15.94], [-8.63, 1.83, 16.13], [-11.5, 5.1, 16.42], [-11.5, 3.57, 17.14], [-10.12, 0.19, 17.85], [-7.14, 0.19, 17.85], [-8.63, 5.69, 17.98], [-7.14, 3.39, 18.12], [-10.12, 3.39, 18.12], [-11.5, 0.0, 18.82], [-5.75, 6.24, 19.42], [-8.62, 1.77, 19.94], [-0.01, 1.2, 20.02], [-8.67, 4.5, 20.44], [-0.02, 3.95, 20.67], [-8.77, 7.21, 20.87], [-8.67, 5.71, 21.65], [-7.23, 2.44, 22.27], [-9.98, 2.16, 22.5], [-0.08, 7.75, 22.42], [-10.08, 5.47, 22.56], [-7.19, 5.6, 22.46], [-8.5, 2.08, 23.38], [-8.16, 0.54, 23.94], [-5.92, 4.15, 24.26], [-8.54, 3.31, 24.52], [-2.13, 3.15, 46.95], [-2.13, 4.67, 45.82], [-4.05, 2.31, 44.68], [-4.04, 4.49, 43.12], [-2.13, 2.11, 41.98], [-2.12, 3.62, 40.82], [-4.04, 2.09, 39.36], [-4.04, 3.72, 38.36], [-2.12, 1.45, 37.35], [-2.12, 3.83, 35.9], [-4.04, 1.56, 34.89], [-4.04, 3.19, 33.88], [-2.12, 1.66, 32.43], [-2.19, 3.21, 31.34], [-2.26, 4.77, 30.16], [-2.92, 2.65, 28.31], [-0.19, 4.42, 27.88], [-0.4, 0.99, 24.99], [-4.05, 7.05, 46.95], [-4.05, 0.77, 45.82], [-5.96, 6.21, 44.68], [-5.96, 0.58, 43.12], [-4.04, 6.01, 41.98], [-4.04, 7.52, 40.82], [-5.96, 5.99, 39.36], [-5.96, 7.63, 38.36], [-4.04, 5.36, 37.35], [-4.04, 7.73, 35.9], [-5.96, 5.46, 34.89], [-5.95, 7.1, 33.88], [-4.04, 5.57, 32.43], [-4.07, 7.06, 31.25], [-4.1, 0.75, 30.04], [-6.08, 6.88, 28.52], [-1.71, 0.4, 26.37], [-4.72, 5.46, 26.37], [-5.97, 3.15, 46.95], [-5.97, 4.67, 45.82], [-7.88, 2.31, 44.68], [-7.88, 4.49, 43.12], [-5.96, 2.11, 41.98], [-5.95, 3.62, 40.82], [-7.87, 2.09, 39.36], [-7.87, 3.72, 38.36], [-5.95, 1.45, 37.35], [-5.96, 3.83, 35.9], [-7.87, 1.56, 34.89], [-7.87, 3.19, 33.88], [-5.96, 1.66, 32.43], [-5.89, 3.09, 31.19], [-5.77, 4.53, 29.88], [-7.98, 2.9, 28.63], [-3.77, 4.09, 27.41], [-5.76, 2.04, 26.01], [-7.89, 7.05, 46.95], [-7.89, 0.77, 45.82], [-9.8, 6.21, 44.68], [-9.8, 0.58, 43.12], [-7.88, 6.01, 41.98], [-7.87, 7.52, 40.82], [-9.79, 5.99, 39.36], [-9.79, 7.63, 38.36], [-7.87, 5.36, 37.35], [-7.87, 7.73, 35.9], [-9.79, 5.46, 34.89], [-9.79, 7.1, 33.88], [-7.87, 5.57, 32.43], [-7.86, 7.06, 31.25], [-7.87, 0.75, 30.04], [-9.51, 6.72, 28.27], [-5.93, 0.51, 27.31], [-7.52, 5.75, 26.08], [-9.8, 3.15, 46.95], [-9.8, 4.67, 45.82], [-0.21, 2.31, 44.68], [-0.21, 4.49, 43.12], [-9.8, 2.11, 41.98], [-9.79, 3.62, 40.82], [-0.2, 2.09, 39.36], [-0.2, 3.72, 38.36], [-9.79, 1.45, 37.35], [-9.79, 3.83, 35.9], [-0.2, 1.56, 34.89], [-0.2, 3.19, 33.88], [-9.79, 1.66, 32.43], [-9.69, 3.2, 31.32], [-9.62, 4.75, 30.15], [-0.18, 3.04, 29.16], [-7.8, 4.34, 27.39], [-10.24, 2.35, 26.64], [-0.22, 7.05, 46.95], [-0.22, 0.77, 45.82], [-2.13, 6.21, 44.68], [-2.13, 0.58, 43.12], [-0.21, 6.01, 41.98], [-0.2, 7.52, 40.82], [-2.12, 5.99, 39.36], [-2.12, 7.63, 38.36], [-0.2, 5.36, 37.35], [-0.2, 7.73, 35.9], [-2.12, 5.46, 34.89], [-2.12, 7.1, 33.88], [-0.2, 5.57, 32.43], [-0.25, 6.99, 31.17], [-0.3, 0.59, 29.85], [-2.9, 7.57, 27.69], [-9.84, 0.61, 27.45], [-0.13, 5.69, 26.32]], "relaxed_positions_A": [[-5.76, 6.04, 6.81], [-2.88, 5.35, 7.33], [-5.76, 1.01, 7.59], [-5.76, 7.21, 8.03], [-4.3, 3.78, 8.89], [-1.45, 3.78, 8.89], [-2.87, 1.48, 9.05], [-1.41, 6.94, 9.01], [-4.35, 6.94, 9.0], [-5.75, 3.59, 9.76], [-11.5, 2.08, 10.53], [-2.87, 5.32, 10.87], [-5.75, 4.79, 10.98], [-2.88, 0.26, 11.42], [-5.75, 7.52, 11.56], [-2.88, 2.97, 11.91], [-2.88, 1.45, 12.64], [-1.49, 5.88, 13.34], [-4.26, 5.88, 13.34], [-5.75, 3.57, 13.47], [-4.26, 1.27, 13.61], [-1.49, 1.27, 13.61], [-2.88, 5.69, 14.31], [-2.88, 4.16, 15.03], [-5.75, 7.44, 15.33], [-2.88, 6.9, 15.52], [-5.75, 2.36, 15.94], [-2.88, 1.83, 16.13], [-5.75, 5.1, 16.42], [-5.75, 3.57, 17.14], [-4.36, 0.19, 17.85], [-1.39, 0.19, 17.85], [-2.88, 5.69, 17.98], [-1.39, 3.39, 18.12], [-4.36, 3.39, 18.12], [-5.75, 0.0, 18.82], [-0.0, 6.25, 19.45], [-2.85, 1.75, 19.87], [-5.75, 1.19, 20.03], [-2.92, 4.51, 20.45], [-5.76, 3.95, 20.59], [-2.94, 7.2, 21.0], [-2.9, 5.66, 21.72], [-1.54, 2.32, 22.41], [-4.32, 2.42, 22.33], [-5.76, -0.01, 22.41], [-4.34, 5.48, 22.59], [-1.46, 5.44, 22.55], [-2.96, 2.13, 23.32], [-3.12, 0.5, 23.76], [-11.39, 4.06, 24.48], [-3.01, 3.16, 24.65], [-0.0, 6.04, 6.81], [-8.63, 5.35, 7.33], [-0.01, 1.01, 7.59], [-0.0, 7.21, 8.03], [-10.06, 3.78, 8.89], [-7.2, 3.78, 8.89], [-8.63, 1.48, 9.05], [-7.16, 6.94, 9.01], [-10.1, 6.94, 9.0], [-0.0, 3.59, 9.76], [-5.75, 2.08, 10.53], [-8.63, 5.32, 10.87], [-0.0, 4.79, 10.98], [-8.63, 0.26, 11.42], [-11.5, 7.52, 11.56], [-8.63, 2.97, 11.91], [-8.63, 1.45, 12.64], [-7.24, 5.88, 13.34], [-10.02, 5.88, 13.34], [-11.5, 3.57, 13.47], [-10.02, 1.27, 13.61], [-7.24, 1.27, 13.61], [-8.63, 5.69, 14.31], [-8.63, 4.16, 15.03], [-11.5, 7.44, 15.33], [-8.63, 6.9, 15.52], [-11.5, 2.36, 15.94], [-8.63, 1.83, 16.13], [-11.5, 5.1, 16.42], [-11.5, 3.57, 17.14], [-10.12, 0.19, 17.85], [-7.14, 0.19, 17.85], [-8.63, 5.69, 17.98], [-7.14, 3.39, 18.12], [-10.12, 3.39, 18.12], [-11.5, 0.0, 18.82], [-5.75, 6.29, 19.53], [-8.67, 1.74, 19.87], [-0.0, 1.16, 20.06], [-8.61, 4.5, 20.45], [-0.01, 3.96, 20.69], [-8.58, 7.21, 20.98], [-8.62, 5.67, 21.69], [-7.24, 2.35, 22.31], [-10.02, 2.28, 22.46], [-0.02, 7.74, 22.79], [-10.06, 5.46, 22.53], [-7.18, 5.49, 22.56], [-8.57, 2.11, 23.34], [-8.43, 0.53, 23.92], [-5.81, 4.04, 24.27], [-8.51, 3.26, 24.57], [-1.86, 3.1, 46.76], [-1.86, 4.63, 45.62], [-3.78, 2.26, 44.49], [-3.77, 4.44, 42.93], [-1.85, 2.06, 41.78], [-1.85, 3.57, 40.63], [-3.77, 2.04, 39.17], [-3.77, 3.67, 38.17], [-1.85, 1.41, 37.16], [-1.85, 3.78, 35.7], [-3.77, 1.51, 34.7], [-3.77, 3.15, 33.69], [-1.85, 1.62, 32.23], [-2.06, 3.13, 31.13], [-2.38, 4.65, 30.02], [-3.08, 2.58, 28.36], [-0.25, 4.97, 27.83], [-0.62, 1.37, 25.21], [-3.78, 7.0, 46.76], [-3.78, 0.72, 45.62], [-5.69, 6.16, 44.49], [-5.69, 0.54, 42.93], [-3.77, 5.96, 41.78], [-3.77, 7.48, 40.63], [-5.68, 5.94, 39.17], [-5.68, 7.58, 38.17], [-3.77, 5.31, 37.16], [-3.77, 7.68, 35.7], [-5.68, 5.41, 34.7], [-5.68, 7.05, 33.69], [-3.77, 5.52, 32.23], [-3.96, 7.06, 31.14], [-4.15, 0.79, 30.04], [-5.94, 6.83, 28.51], [-1.8, 0.39, 26.45], [-4.67, 5.41, 26.35], [-5.7, 3.1, 46.76], [-5.7, 4.63, 45.62], [-7.61, 2.26, 44.49], [-7.61, 4.44, 42.93], [-5.69, 2.06, 41.78], [-5.68, 3.57, 40.63], [-7.6, 2.04, 39.17], [-7.6, 3.67, 38.17], [-5.68, 1.41, 37.16], [-5.68, 3.78, 35.7], [-7.6, 1.51, 34.7], [-7.6, 3.15, 33.69], [-5.68, 1.62, 32.23], [-5.73, 3.15, 31.13], [-5.75, 4.68, 29.99], [-7.78, 3.01, 28.66], [-3.81, 4.03, 27.43], [-5.86, 1.97, 26.09], [-7.61, 7.0, 46.76], [-7.61, 0.72, 45.62], [-9.53, 6.16, 44.49], [-9.52, 0.54, 42.93], [-7.61, 5.96, 41.78], [-7.6, 7.48, 40.63], [-9.52, 5.94, 39.17], [-9.52, 7.58, 38.17], [-7.6, 5.31, 37.16], [-7.6, 7.68, 35.7], [-9.52, 5.41, 34.7], [-9.52, 7.05, 33.69], [-7.6, 5.52, 32.23], [-7.67, 7.1, 31.18], [-7.68, 0.86, 30.09], [-9.19, 6.98, 28.15], [-5.91, 0.47, 27.35], [-7.47, 5.75, 26.04], [-9.53, 3.1, 46.76], [-9.53, 4.63, 45.62], [0.06, 2.26, 44.49], [0.06, 4.44, 42.93], [-9.52, 2.06, 41.78], [-9.52, 3.57, 40.63], [0.07, 2.04, 39.17], [0.07, 3.67, 38.17], [-9.52, 1.41, 37.16], [-9.52, 3.78, 35.7], [0.07, 1.51, 34.7], [0.07, 3.15, 33.69], [-9.52, 1.62, 32.23], [-9.51, 3.23, 31.23], [-9.47, 4.83, 30.2], [0.3, 2.05, 29.64], [-7.69, 4.42, 27.42], [-10.22, 2.58, 26.78], [0.06, 7.0, 46.76], [0.05, 0.72, 45.62], [-1.86, 6.16, 44.49], [-1.86, 0.54, 42.93], [0.06, 5.96, 41.78], [0.07, 7.48, 40.63], [-1.85, 5.94, 39.17], [-1.85, 7.58, 38.17], [0.07, 5.31, 37.16], [0.07, 7.68, 35.7], [-1.85, 5.41, 34.7], [-1.85, 7.05, 33.69], [0.07, 5.52, 32.23], [-0.46, 6.77, 30.9], [-1.14, 0.07, 29.53], [-2.96, 7.28, 27.58], [-9.73, 0.85, 27.46], [-0.02, 6.42, 24.96]], "largest_force_eV_per_A": 0.079}, "notes_on_the_results": {"warnings": ["The slab of Ba₃As₂O₈ carries a field, by which its levels are put 0.41 eV higher at the interface than in its middle. The values are less sure for that.", "The joined cell has next to no gap in r²SCAN, so the offsets depend on how the states there are filled.", "The joined cell has rearranged, moving an atom of F in KrF₂ by 2.4 Å, and another search could end elsewhere.", "The crystals have begun to react or mix, and the values include that. These atoms have lost at least half of their shortest bonds to their own crystal, and are bonded to the other: 1 Kr of KrF₂ (from F to Ba) and 1 F of KrF₂ (from Kr to Ba).", "KrF₂ relaxed to a volume 8% under that of the measured structure from which it started."]}, "run_times": ["structure search with the learned potential PET-MAD and D3 (212 atoms): 892 s on 16 vCPUs (AMD EPYC).", "r²SCAN+rVV10 potentials and edges of a bulk crystal in our DFT code, 2 runs (3 to 13 atoms): 4 to 8 s each on 16 vCPUs (AMD EPYC).", "HSE06 band edges of a bulk crystal in our DFT code, 2 runs (3 to 13 atoms): 5 to 15 s each on 16 vCPUs (AMD EPYC).", "r²SCAN+rVV10 relaxation of a slab in our DFT code, 3 runs (104 to 212 atoms): 67 to 1,356 s each on 16 vCPUs (AMD EPYC, Intel Xeon).", "r²SCAN+rVV10 single point of a slab in our DFT code, 3 runs (104 to 212 atoms): 57 to 395 s each on 16 vCPUs (AMD EPYC, Intel Xeon)."]}